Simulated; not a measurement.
{"material": "In on GaAs(110)", "family": "semiconductors under one contact", "design": {"semiconductor": "GaAs", "face": "(110)", "contact": "In"}, "name": "In on GaAs(110)", "semiconductor": "GaAs", "semiconductor_face": "(110)", "contact": "In", "contact_structure": "body-centred tetragonal", "contact_space_group": "I4/mmm", "spin": "none, so any magnetic order is left out", "terminating_element": null, "segregated_element": null, "method": "Periodic cells of alternating semiconductor and contact, each with two interfaces and its own orientation of the contact, which takes the strain. The learned potential PET-MAD chose each cell's endings and arrangement. Our DFT code then relaxed all but the semiconductor's middle in r²SCAN (PAW, 480 eV). A barrier joins r²SCAN's Fermi level to the bulk's HSE06 band edges through the electrostatic potential in that middle, with spin–orbit coupling in the valence edge. It and the interface energy are means of the cell's two interfaces. The interface energy is against the bulk semiconductor and the strained contact, whose strain energy is the learned potential's, at the chemical potentials given, which are in the middle of any range that is left free, and against the pure element for any added atoms. That with no reservoir has each cell at the potentials that favour it least, of those that the two crystals allow. A relaxation has settled once its forces are under 0.12 eV/Å and the next step promises under 0.03 eV, or once they are under 0.35 eV/Å and two steps have gained under 0.03 eV.", "check_against_measurements": {"summary": "The calculated electron barriers were compared with 84 published values, for cleanly laid metals and a few silicides on 16 semiconductors, and their difference between two semiconductors under one contact was 0.42 eV off (root mean square), or 0.38 eV without two partly finished cases. Diamond, SiC, GaN and ZnO were then set aside, as their barriers had been 0.6 to 1.2 eV off in separate checks of changing the contact, and on the other eleven it was 0.30 eV off, against 0.58 eV for predicting none, with barriers that were 0.16 eV too low on average, and nearly 0.4 eV on ZnS, ZnTe and CdTe. The difference between two contacts on one III–V crystal was worse than predicting none, and so was that between two nitrides or other such compounds on Si or Ge. On Ge, counting a later comparison, six of the seven contacts that were calculated under 0.35 eV measure 0.49 to 0.60. The ordered alloys, InAs, GaSb, AlSb, AlP, BP, BAs, BeTe, CdSe, the polar faces of CdS, compound contacts on any of these but Si and Ge, hole barriers, interface energies and the effect of changing the face are unchecked.", "properties": {"electron barrier": {"bar": "missed, with an error in a change of 0.42 eV, against a bar of 0.40 and 1.50 for predicting no change, once two partly finished cases are counted", "least_change_taken_as_resolved": "0.45 eV"}}, "failed": {"a barrier's change between two contacts on one III–V crystal": "an error in a change of 0.22 eV, against a bar of 0.40 and 0.17 for predicting no change", "a barrier's change between two nitrides or other such compounds on Si or Ge": "an error in a change of 0.36 eV, against a bar of 0.40 and 0.26 for predicting no change"}}, "notes": ["arsenic's chemical potential is against its layers as r²SCAN relaxed them, which lie much further apart than in grey arsenic", "every interface is clean and at 0 K; the search lets the outer 3 to 4 Å of each crystal mix, which for a reactive metal can take up most or all of the contact, as that may be only 11 Å thick", "the search is short and can miss the lowest arrangement, and the barriers have no image lowering or band bending", "the k-mesh is shifted to leave out the zone's centre, so states at a band's very edge aren't sampled; a negative barrier means that the Fermi level lies in the band, and its size is rough", "VASP supplied the band edges' small steps from the k-mesh to the true extrema, and the spin–orbit shift"], "caution": "Some of these results are doubtful; see the notes after them.", "electron_barrier_eV": 0.89, "hole_barrier_eV": 0.33, "hse06_band_gap_eV": 1.23, "interface_energy_J_per_m2": 0.25, "interface_energy_with_no_reservoir_J_per_m2": 0.56, "values_are": "means over the cells", "cells_without_a_result": 0, "barrier_standard_error_eV": 0.07, "barrier_standard_error_is": "from the 0.14 eV by which such a contact's cells usually scatter", "chemical_potentials_against_the_elements_eV": {"Ga": -0.45, "As": -0.45, "In": 0.0}, "cells": [{"contact_face": "(110)", "contact_strains_percent": [4.6, -5.3], "area_angstrom2": 45.5, "formula": "As28Ga24In25", "electron_barrier_eV": 0.94, "hole_barrier_eV": 0.28, "interface_energy_J_per_m2": 0.23, "k_mesh": [4, 4, 1], "largest_force_eV_per_angstrom": 0.079, "relaxation_settled": true, "thickest_mixed_layer_angstrom": 0.1, "contact_atoms": 25, "contact_atoms_over_3.6_angstrom_from_the_semiconductors": 17, "structure_from_the_learned_potential": {"lattice_angstrom": [[4.01, 5.671, 0.0], [-4.01, 5.671, 0.0], [-0.476, 3.657, 41.509]], "species": ["In", "In", "In", "In", "In", "In", "In", "As", "As", "In", "Ga", "Ga", "As", "As", "As", "As", "Ga", "Ga", "Ga", "Ga", "As", "As", "Ga", "As", "Ga", "As", "Ga", "As", "Ga", "As", "Ga", "As", "Ga", "As", "Ga", "As", "Ga", "As", "Ga", "As", "Ga", "As", "Ga", "As", "Ga", "As", "Ga", "As", "Ga", "As", "As", "As", "Ga", "Ga", "Ga", "Ga", "As", "As", "As", "As", "In", "In", "In", "In", "In", "In", "In", "In", "In", "In", "In", "In", "In", "In", "In", "In", "In"], "cartesian_positions_angstrom": [[-0.679, 2.012, -18.417], [2.216, 4.75, -17.771], [0.175, 7.02, -18.107], [-2.469, 5.3, -17.94], [0.071, 8.786, -15.837], [0.025, 3.162, -15.865], [0.029, 11.247, -14.311], [2.027, 7.389, -14.271], [-2.003, 7.438, -14.317], [-0.004, 5.585, -14.33], [2.015, 8.501, -12.046], [-2.011, 8.524, -12.065], [0.01, 9.925, -11.992], [-0.005, 4.274, -11.998], [-2.005, 7.088, -10.058], [2.01, 7.077, -10.04], [0.006, 11.338, -10.003], [-0.0, 5.672, -10.003], [2.008, 8.501, -8.031], [-2.005, 8.5, -8.037], [0.002, 9.916, -8.008], [0.001, 4.25, -8.009], [0.0, 0.0, -6.015], [-2.005, 7.088, -6.015], [0.0, 5.671, -6.015], [2.005, 7.088, -6.015], [2.005, 2.835, -4.01], [0.0, 9.924, -4.01], [-2.005, 2.835, -4.01], [0.0, 4.253, -4.01], [-4.01, 5.671, -2.005], [-2.005, 7.088, -2.005], [0.0, 5.671, -2.005], [2.005, 7.088, -2.005], [2.005, 2.835, 0.0], [0.0, 9.924, 0.0], [-2.005, 2.835, 0.0], [0.0, 4.253, 0.0], [0.0, 0.0, 2.005], [-2.005, 7.088, 2.005], [0.0, 5.671, 2.005], [2.005, 7.088, 2.005], [-2.005, 8.506, 4.01], [0.0, 9.924, 4.01], [-2.005, 2.835, 4.01], [0.0, 4.253, 4.01], [0.0, 0.0, 6.015], [-2.005, 7.088, 6.015], [0.0, 5.671, 6.015], [2.005, 7.088, 6.015], [-0.001, 4.242, 8.013], [-0.005, 9.932, 8.038], [1.996, 8.517, 8.009], [-2.003, 8.507, 8.02], [-0.008, 5.666, 10.002], [0.004, 11.367, 10.042], [1.992, 7.079, 9.988], [-1.996, 7.107, 10.027], [0.004, 4.468, 12.144], [-0.06, 10.225, 12.221], [1.929, 8.548, 12.159], [-2.006, 8.439, 12.344], [-3.306, 6.265, 14.145], [-0.332, 6.372, 13.974], [2.211, 7.593, 14.901], [-1.776, 4.608, 16.212], [-0.443, 8.581, 16.398], [1.305, 4.983, 16.307], [0.61, 1.884, 17.029], [2.033, 7.221, 18.512], [1.454, 3.982, 19.316], [0.457, 10.338, 18.845], [-0.878, 6.328, 18.724], [1.577, 6.092, 21.538], [0.754, 1.171, 21.036], [-0.465, 8.39, 21.289], [-1.239, 3.629, 20.742]]}, "structure_relaxed_in_r2scan": {"lattice_angstrom": [[4.01, 5.671, 0.0], [-4.01, 5.671, 0.0], [-0.484, 3.694, 41.548]], "species": ["In", "In", "In", "In", "In", "In", "In", "As", "As", "In", "Ga", "Ga", "As", "As", "As", "As", "Ga", "Ga", "Ga", "Ga", "As", "As", "Ga", "As", "Ga", "As", "Ga", "As", "Ga", "As", "Ga", "As", "Ga", "As", "Ga", "As", "Ga", "As", "Ga", "As", "Ga", "As", "Ga", "As", "Ga", "As", "Ga", "As", "Ga", "As", "As", "As", "Ga", "Ga", "Ga", "Ga", "As", "As", "As", "As", "In", "In", "In", "In", "In", "In", "In", "In", "In", "In", "In", "In", "In", "In", "In", "In", "In"], "cartesian_positions_angstrom": [[-0.658, 1.918, -18.399], [2.15, 4.646, -17.845], [0.209, 7.046, -18.103], [-2.474, 5.334, -17.972], [0.043, 8.806, -15.826], [0.053, 3.194, -15.875], [0.042, 11.234, -14.259], [2.04, 7.393, -14.298], [-2.011, 7.45, -14.311], [-0.005, 5.587, -14.283], [2.019, 8.494, -12.053], [-2.015, 8.526, -12.054], [0.012, 9.909, -11.941], [-0.008, 4.265, -11.946], [-2.004, 7.094, -10.045], [2.01, 7.081, -10.038], [0.008, 11.349, -9.985], [-0.001, 5.684, -9.983], [2.007, 8.498, -8.029], [-2.005, 8.5, -8.03], [0.002, 9.921, -8.006], [0.0, 4.253, -8.006], [0.0, 0.0, -6.015], [-2.005, 7.088, -6.015], [0.0, 5.671, -6.015], [2.005, 7.088, -6.015], [2.005, 2.835, -4.01], [0.0, 9.924, -4.01], [-2.005, 2.835, -4.01], [0.0, 4.253, -4.01], [-4.01, 5.671, -2.005], [-2.005, 7.088, -2.005], [0.0, 5.671, -2.005], [2.005, 7.088, -2.005], [2.005, 2.835, 0.0], [0.0, 9.924, 0.0], [-2.005, 2.835, 0.0], [0.0, 4.253, 0.0], [0.0, 0.0, 2.005], [-2.005, 7.088, 2.005], [0.0, 5.671, 2.005], [2.005, 7.088, 2.005], [-2.005, 8.506, 4.01], [0.0, 9.924, 4.01], [-2.005, 2.835, 4.01], [0.0, 4.253, 4.01], [0.0, 0.0, 6.015], [-2.005, 7.088, 6.015], [0.0, 5.671, 6.015], [2.005, 7.088, 6.015], [-0.003, 4.244, 8.009], [-0.008, 9.926, 8.026], [1.996, 8.518, 8.0], [-2.007, 8.506, 8.016], [-0.01, 5.676, 9.987], [-0.0, 11.356, 10.021], [1.995, 7.073, 9.957], [-2.008, 7.094, 10.004], [0.011, 4.457, 12.121], [-0.081, 10.178, 12.183], [1.945, 8.532, 12.148], [-2.031, 8.387, 12.372], [-3.402, 6.152, 14.171], [-0.399, 6.306, 14.003], [2.139, 7.568, 14.866], [-1.72, 4.574, 16.225], [-0.373, 8.435, 16.417], [1.466, 4.946, 16.241], [0.573, 2.03, 16.852], [2.14, 7.189, 18.544], [1.402, 4.119, 19.252], [0.498, 10.423, 18.778], [-0.903, 6.444, 18.788], [1.541, 6.092, 21.576], [0.792, 1.176, 21.114], [-0.521, 8.499, 21.296], [-1.235, 3.608, 20.779]]}}, {"contact_face": "(110)", "contact_strains_percent": [4.9, -5.5], "area_angstrom2": 68.2, "formula": "As45Ga40In37", "electron_barrier_eV": 0.88, "hole_barrier_eV": 0.34, "interface_energy_J_per_m2": 0.23, "k_mesh": [4, 4, 1], "largest_force_eV_per_angstrom": 0.057, "relaxation_settled": true, "thickest_mixed_layer_angstrom": 0.1, "contact_atoms": 37, "contact_atoms_over_3.6_angstrom_from_the_semiconductors": 25, "structure_from_the_learned_potential": {"lattice_angstrom": [[4.01, 5.671, 0.0], [-8.019, 5.671, 0.0], [-0.086, 5.113, 43.675]], "species": ["In", "In", "In", "In", "In", "In", "In", "In", "In", "In", "As", "As", "As", "In", "In", "Ga", "Ga", "Ga", "As", "As", "As", "As", "As", "As", "Ga", "Ga", "Ga", "Ga", "Ga", "Ga", "As", "As", "As", "Ga", "As", "Ga", "As", "Ga", "As", "Ga", "As", "Ga", "As", "Ga", "As", "Ga", "As", "Ga", "As", "Ga", "As", "Ga", "As", "Ga", "As", "Ga", "As", "Ga", "As", "Ga", "As", "Ga", "As", "Ga", "As", "Ga", "As", "Ga", "As", "Ga", "As", "Ga", "As", "Ga", "As", "As", "As", "As", "Ga", "Ga", "Ga", "Ga", "Ga", "Ga", "As", "As", "As", "As", "As", "Ga", "As", "Ga", "Ga", "Ga", "As", "In", "As", "In", "As", "In", "In", "In", "In", "In", "In", "In", "In", "In", "In", "In", "In", "In", "In", "In", "In", "In", "In", "In", "In", "In", "In", "In"], "cartesian_positions_angstrom": [[-3.891, 1.805, -18.384], [2.023, 4.859, -17.77], [-4.7, 6.946, -17.999], [-6.386, 4.223, -18.314], [0.083, 1.36, -18.102], [-2.011, 4.957, -17.854], [0.147, 3.183, -15.884], [-3.936, 8.84, -15.847], [-3.988, 3.173, -15.847], [0.049, 5.593, -14.31], [-1.977, 7.41, -14.31], [-1.983, 1.778, -14.323], [-6.011, 7.409, -14.264], [-4.0, 5.601, -14.32], [-4.014, 11.267, -14.292], [-2.001, 2.844, -12.072], [-1.996, 8.517, -12.065], [-6.017, 8.504, -12.034], [0.006, 4.265, -11.993], [-4.002, 4.27, -12.002], [-4.011, 9.925, -11.985], [2.009, 7.086, -10.058], [-2.0, 7.084, -10.057], [-6.013, 7.076, -10.035], [0.005, 5.674, -10.006], [-4.01, 11.338, -9.997], [-4.004, 5.67, -10.004], [-2.002, 2.828, -8.038], [-6.014, 8.501, -8.03], [-2.002, 8.499, -8.037], [0.002, 4.25, -8.011], [-4.008, 9.915, -8.004], [-4.007, 4.247, -8.01], [-4.01, 5.671, -6.015], [-2.005, 7.088, -6.015], [0.0, 0.0, -6.015], [-6.015, 7.088, -6.015], [0.0, 5.671, -6.015], [-2.005, 1.418, -6.015], [-2.005, 8.506, -4.01], [-4.01, 4.253, -4.01], [2.005, 2.835, -4.01], [-4.01, 9.924, -4.01], [-2.005, 2.835, -4.01], [0.0, 4.253, -4.01], [-4.01, 5.671, -2.005], [-2.005, 7.088, -2.005], [0.0, 0.0, -2.005], [-6.015, 7.088, -2.005], [0.0, 5.671, -2.005], [-2.005, 1.418, -2.005], [-2.005, 8.506, 0.0], [-4.01, 4.253, 0.0], [2.005, 2.835, 0.0], [-4.01, 9.924, 0.0], [-2.005, 2.835, 0.0], [0.0, 4.253, 0.0], [-4.01, 5.671, 2.005], [-2.005, 7.088, 2.005], [0.0, 0.0, 2.005], [-6.015, 7.088, 2.005], [0.0, 5.671, 2.005], [-2.005, 1.418, 2.005], [-2.005, 8.506, 4.01], [-4.01, 4.253, 4.01], [2.005, 2.835, 4.01], [-4.01, 9.924, 4.01], [-2.005, 2.835, 4.01], [0.0, 4.253, 4.01], [-4.01, 5.671, 6.015], [-2.005, 7.088, 6.015], [0.0, 0.0, 6.015], [-6.015, 7.088, 6.015], [0.0, 5.671, 6.015], [-2.005, 1.418, 6.015], [-4.017, 4.25, 8.009], [-0.005, 4.253, 8.02], [-4.006, 9.923, 8.026], [-2.009, 2.839, 8.01], [-6.016, 8.506, 8.035], [-2.009, 8.5, 8.028], [-4.021, 5.672, 10.006], [-0.011, 5.67, 10.025], [-4.004, 11.347, 10.032], [2.003, 7.066, 9.99], [-6.01, 7.103, 10.063], [-2.024, 7.087, 10.042], [-4.01, 4.218, 11.968], [-0.021, 4.226, 12.008], [-2.018, 2.814, 11.965], [-4.018, 9.981, 12.082], [-6.006, 8.539, 12.078], [-2.03, 8.515, 12.047], [-4.013, 11.47, 14.044], [-6.044, 7.184, 14.154], [-0.017, 5.672, 14.201], [2.054, 7.266, 14.074], [-3.998, 5.527, 14.249], [-2.053, 7.312, 14.179], [-2.57, 3.361, 16.026], [-1.521, 9.186, 16.021], [-4.197, 10.442, 16.534], [-5.99, 8.118, 16.667], [0.012, 4.566, 16.843], [-0.194, 7.328, 18.126], [-5.61, 5.686, 18.417], [-0.725, 1.614, 17.964], [-3.33, 8.016, 18.359], [-2.548, 5.026, 18.728], [1.116, 4.792, 19.661], [1.806, 7.915, 20.514], [-1.329, 5.353, 21.476], [-1.051, 9.144, 20.591], [-4.012, 7.078, 21.289], [-3.99, 10.351, 20.304], [-7.022, 7.631, 20.644], [-3.782, 4.516, 23.278], [-1.625, 7.771, 23.414], [-6.451, 6.638, 23.446], [-4.176, 9.64, 23.259], [-0.899, 2.915, 23.316], [1.383, 5.893, 22.859]]}, "structure_relaxed_in_r2scan": {"lattice_angstrom": [[4.01, 5.671, 0.0], [-8.019, 5.671, 0.0], [-0.189, 4.727, 43.691]], "species": ["In", "In", "In", "In", "In", "In", "In", "In", "In", "In", "As", "As", "As", "In", "In", "Ga", "Ga", "Ga", "As", "As", "As", "As", "As", "As", "Ga", "Ga", "Ga", "Ga", "Ga", "Ga", "As", "As", "As", "Ga", "As", "Ga", "As", "Ga", "As", "Ga", "As", "Ga", "As", "Ga", "As", "Ga", "As", "Ga", "As", "Ga", "As", "Ga", "As", "Ga", "As", "Ga", "As", "Ga", "As", "Ga", "As", "Ga", "As", "Ga", "As", "Ga", "As", "Ga", "As", "Ga", "As", "Ga", "As", "Ga", "As", "As", "As", "As", "Ga", "Ga", "Ga", "Ga", "Ga", "Ga", "As", "As", "As", "As", "As", "Ga", "As", "Ga", "Ga", "Ga", "As", "In", "As", "In", "As", "In", "In", "In", "In", "In", "In", "In", "In", "In", "In", "In", "In", "In", "In", "In", "In", "In", "In", "In", "In", "In", "In", "In"], "cartesian_positions_angstrom": [[-3.61, 1.787, -18.341], [2.012, 4.765, -17.823], [-4.707, 7.196, -18.231], [-6.187, 4.273, -18.206], [0.12, 1.236, -18.056], [-2.089, 5.071, -17.802], [0.131, 3.172, -15.896], [-4.017, 8.829, -15.837], [-4.085, 3.144, -15.838], [0.024, 5.565, -14.267], [-2.006, 7.376, -14.311], [-2.011, 1.759, -14.342], [-6.031, 7.378, -14.265], [-4.027, 5.568, -14.285], [-4.034, 11.246, -14.25], [-2.016, 2.821, -12.081], [-2.011, 8.495, -12.066], [-6.023, 8.487, -12.036], [-0.009, 4.235, -11.958], [-4.019, 4.242, -11.966], [-4.025, 9.903, -11.944], [2.0, 7.082, -10.052], [-2.011, 7.079, -10.047], [-6.022, 7.072, -10.028], [-0.005, 5.673, -9.994], [-4.019, 11.339, -9.983], [-4.015, 5.668, -9.992], [-2.007, 2.826, -8.034], [-6.018, 8.5, -8.026], [-2.007, 8.498, -8.033], [-0.002, 4.249, -8.007], [-4.012, 9.916, -8.0], [-4.01, 4.246, -8.007], [-4.01, 5.671, -6.015], [-2.005, 7.088, -6.015], [0.0, 0.0, -6.015], [-6.015, 7.088, -6.015], [0.0, 5.671, -6.015], [-2.005, 1.418, -6.015], [-2.005, 8.506, -4.01], [-4.01, 4.253, -4.01], [2.005, 2.835, -4.01], [-4.01, 9.924, -4.01], [-2.005, 2.835, -4.01], [0.0, 4.253, -4.01], [-4.01, 5.671, -2.005], [-2.005, 7.088, -2.005], [0.0, 0.0, -2.005], [-6.015, 7.088, -2.005], [0.0, 5.671, -2.005], [-2.005, 1.418, -2.005], [-2.005, 8.506, 0.0], [-4.01, 4.253, 0.0], [2.005, 2.835, 0.0], [-4.01, 9.924, 0.0], [-2.005, 2.835, 0.0], [0.0, 4.253, 0.0], [-4.01, 5.671, 2.005], [-2.005, 7.088, 2.005], [0.0, 0.0, 2.005], [-6.015, 7.088, 2.005], [0.0, 5.671, 2.005], [-2.005, 1.418, 2.005], [-2.005, 8.506, 4.01], [-4.01, 4.253, 4.01], [2.005, 2.835, 4.01], [-4.01, 9.924, 4.01], [-2.005, 2.835, 4.01], [0.0, 4.253, 4.01], [-4.01, 5.671, 6.015], [-2.005, 7.088, 6.015], [0.0, 0.0, 6.015], [-6.015, 7.088, 6.015], [0.0, 5.671, 6.015], [-2.005, 1.418, 6.015], [-4.008, 4.26, 8.012], [0.003, 4.262, 8.016], [-3.999, 9.932, 8.026], [-2.002, 2.847, 8.003], [-6.01, 8.514, 8.022], [-2.001, 8.507, 8.02], [-4.008, 5.698, 9.997], [0.004, 5.692, 10.013], [-3.992, 11.363, 10.026], [2.017, 7.084, 9.985], [-6.0, 7.12, 10.045], [-2.006, 7.106, 10.037], [-3.997, 4.244, 11.946], [0.001, 4.255, 11.989], [-2.0, 2.855, 11.941], [-4.0, 9.999, 12.065], [-5.987, 8.564, 12.045], [-2.012, 8.537, 12.038], [-3.993, 11.471, 14.057], [-6.021, 7.198, 14.099], [0.027, 5.716, 14.187], [2.099, 7.302, 14.041], [-3.963, 5.554, 14.252], [-2.025, 7.361, 14.192], [-2.512, 3.398, 15.998], [-1.551, 9.298, 16.016], [-4.227, 10.545, 16.581], [-5.982, 8.098, 16.612], [0.094, 4.656, 16.841], [-0.159, 7.407, 18.069], [-5.567, 5.762, 18.53], [-0.639, 1.727, 18.027], [-3.355, 8.167, 18.315], [-2.543, 5.217, 18.556], [1.02, 4.628, 19.689], [1.812, 7.721, 20.538], [-1.564, 5.21, 21.381], [-1.061, 8.958, 20.55], [-4.006, 7.206, 21.25], [-4.092, 10.405, 20.372], [-7.034, 7.542, 20.797], [-3.91, 4.339, 23.242], [-1.604, 7.523, 23.503], [-6.356, 6.442, 23.508], [-4.243, 9.528, 23.305], [-0.838, 2.764, 23.247], [1.194, 5.723, 22.794]]}}, {"contact_face": "(110)", "contact_strains_percent": [4.9, -5.5], "area_angstrom2": 68.2, "formula": "As46Ga41In36", "electron_barrier_eV": 0.89, "hole_barrier_eV": 0.34, "interface_energy_J_per_m2": 0.26, "k_mesh": [4, 4, 1], "largest_force_eV_per_angstrom": 0.069, "relaxation_settled": true, "thickest_mixed_layer_angstrom": 1.8, "contact_atoms": 36, "contact_atoms_over_3.6_angstrom_from_the_semiconductors": 24, "structure_from_the_learned_potential": {"lattice_angstrom": [[4.01, 5.671, 0.0], [-8.019, 5.671, 0.0], [-4.214, -1.305, 43.945]], "species": ["In", "In", "In", "In", "In", "In", "In", "In", "As", "In", "In", "In", "As", "As", "In", "As", "Ga", "Ga", "As", "Ga", "Ga", "As", "As", "As", "As", "As", "Ga", "Ga", "Ga", "Ga", "Ga", "Ga", "As", "As", "As", "Ga", "As", "Ga", "As", "Ga", "As", "Ga", "As", "Ga", "As", "Ga", "As", "Ga", "As", "Ga", "As", "Ga", "As", "Ga", "As", "Ga", "As", "Ga", "As", "Ga", "As", "Ga", "As", "Ga", "As", "Ga", "As", "Ga", "As", "Ga", "As", "Ga", "As", "Ga", "As", "Ga", "As", "As", "As", "As", "Ga", "Ga", "Ga", "Ga", "Ga", "Ga", "As", "As", "As", "As", "As", "Ga", "As", "Ga", "Ga", "Ga", "As", "In", "As", "As", "In", "In", "In", "In", "In", "In", "In", "In", "In", "In", "In", "In", "In", "In", "In", "In", "In", "In", "In", "In", "In", "In", "In"], "cartesian_positions_angstrom": [[2.027, 5.277, -19.12], [-1.98, 2.766, -18.965], [-4.86, 4.911, -18.694], [0.825, 1.323, -18.855], [-0.386, 6.697, -17.807], [-3.342, 7.526, -18.292], [-3.938, 10.291, -16.953], [1.771, 2.816, -16.536], [-0.18, 4.618, -16.125], [-1.382, 9.056, -16.04], [-2.459, 3.278, -16.032], [-3.968, 5.547, -14.314], [-1.955, 7.264, -14.103], [-5.957, 7.271, -14.198], [-3.985, 11.308, -14.262], [1.931, 7.196, -14.075], [-0.032, 5.785, -13.977], [-6.002, 8.533, -12.08], [-0.008, 4.268, -12.046], [-1.997, 8.502, -11.991], [-2.017, 2.844, -12.007], [-4.009, 4.255, -11.991], [-3.993, 9.916, -12.024], [-6.017, 7.099, -10.064], [-2.0, 7.074, -10.009], [2.008, 7.081, -10.019], [0.006, 5.663, -10.024], [-4.014, 5.679, -10.012], [-4.005, 11.348, -10.03], [-6.013, 8.502, -8.036], [-2.005, 8.506, -8.018], [-2.006, 2.835, -8.021], [0.001, 4.25, -8.017], [-4.012, 4.253, -8.012], [-4.008, 9.925, -8.023], [-4.01, 5.671, -6.015], [-2.005, 7.088, -6.015], [0.0, 0.0, -6.015], [-6.015, 7.088, -6.015], [0.0, 5.671, -6.015], [-2.005, 1.418, -6.015], [-2.005, 8.506, -4.01], [-4.01, 4.253, -4.01], [2.005, 2.835, -4.01], [-4.01, 9.924, -4.01], [-2.005, 2.835, -4.01], [0.0, 4.253, -4.01], [-4.01, 5.671, -2.005], [-2.005, 7.088, -2.005], [0.0, 0.0, -2.005], [-6.015, 7.088, -2.005], [0.0, 5.671, -2.005], [-2.005, 1.418, -2.005], [-2.005, 8.506, 0.0], [-4.01, 4.253, 0.0], [2.005, 2.835, 0.0], [-4.01, 9.924, 0.0], [-2.005, 2.835, 0.0], [0.0, 4.253, 0.0], [-4.01, 5.671, 2.005], [-2.005, 7.088, 2.005], [0.0, 0.0, 2.005], [-6.015, 7.088, 2.005], [0.0, 5.671, 2.005], [-2.005, 1.418, 2.005], [-2.005, 8.506, 4.01], [-4.01, 4.253, 4.01], [2.005, 2.835, 4.01], [-4.01, 9.924, 4.01], [-2.005, 2.835, 4.01], [0.0, 4.253, 4.01], [-4.01, 5.671, 6.015], [-2.005, 7.088, 6.015], [0.0, 0.0, 6.015], [-6.015, 7.088, 6.015], [0.0, 5.671, 6.015], [-2.005, 1.418, 6.015], [-4.017, 4.248, 8.008], [-4.012, 9.925, 8.021], [0.002, 4.256, 8.021], [-2.011, 8.503, 8.02], [-2.005, 2.837, 8.025], [-6.018, 8.503, 8.036], [-4.032, 5.67, 10.004], [-4.01, 11.342, 10.028], [0.006, 5.672, 10.031], [-2.017, 7.064, 10.007], [2.012, 7.09, 10.031], [-6.025, 7.1, 10.064], [-4.037, 4.226, 11.967], [-4.004, 9.942, 12.039], [-2.033, 8.488, 11.991], [0.006, 4.281, 12.06], [-2.011, 2.86, 12.02], [-6.001, 8.509, 12.097], [-0.002, 5.81, 13.983], [-2.008, 7.188, 14.081], [-4.076, 5.514, 14.268], [1.928, 7.275, 14.125], [-6.006, 7.308, 14.269], [-4.034, 11.277, 14.362], [-1.746, 9.05, 15.987], [-2.717, 3.43, 15.999], [-5.014, 9.078, 16.077], [0.062, 4.632, 16.391], [-0.057, 7.334, 18.027], [2.405, 5.541, 18.237], [-4.211, 7.363, 18.332], [0.29, 2.189, 17.953], [-2.19, 5.087, 18.553], [-2.44, 10.757, 18.272], [-4.241, 9.663, 20.621], [-1.697, 7.939, 20.398], [0.679, 5.036, 20.742], [-6.535, 7.582, 20.715], [-4.573, 5.071, 20.75], [-1.883, 2.57, 20.348], [0.435, 2.999, 23.384], [-4.946, 6.757, 23.352], [-1.94, 5.504, 22.18], [2.944, 6.023, 22.82], [-2.452, 9.606, 23.252], [0.341, 7.9, 22.898]]}, "structure_relaxed_in_r2scan": {"lattice_angstrom": [[4.01, 5.671, 0.0], [-8.019, 5.671, 0.0], [-4.229, -1.131, 43.913]], "species": ["In", "In", "In", "In", "In", "In", "In", "In", "As", "In", "In", "In", "As", "As", "In", "As", "Ga", "Ga", "As", "Ga", "Ga", "As", "As", "As", "As", "As", "Ga", "Ga", "Ga", "Ga", "Ga", "Ga", "As", "As", "As", "Ga", "As", "Ga", "As", "Ga", "As", "Ga", "As", "Ga", "As", "Ga", "As", "Ga", "As", "Ga", "As", "Ga", "As", "Ga", "As", "Ga", "As", "Ga", "As", "Ga", "As", "Ga", "As", "Ga", "As", "Ga", "As", "Ga", "As", "Ga", "As", "Ga", "As", "Ga", "As", "Ga", "As", "As", "As", "As", "Ga", "Ga", "Ga", "Ga", "Ga", "Ga", "As", "As", "As", "As", "As", "Ga", "As", "Ga", "Ga", "Ga", "As", "In", "As", "As", "In", "In", "In", "In", "In", "In", "In", "In", "In", "In", "In", "In", "In", "In", "In", "In", "In", "In", "In", "In", "In", "In", "In"], "cartesian_positions_angstrom": [[2.027, 5.239, -19.057], [-1.986, 2.695, -18.898], [-4.819, 4.946, -18.63], [0.877, 1.37, -18.837], [-0.466, 6.633, -17.842], [-3.325, 7.58, -18.444], [-3.864, 10.326, -16.969], [1.831, 2.896, -16.517], [-0.18, 4.623, -16.084], [-1.424, 8.956, -16.062], [-2.467, 3.283, -16.018], [-3.971, 5.505, -14.344], [-1.975, 7.246, -14.064], [-5.955, 7.25, -14.22], [-4.023, 11.311, -14.269], [1.927, 7.219, -14.042], [-0.027, 5.8, -13.95], [-6.009, 8.522, -12.083], [-0.005, 4.272, -12.031], [-2.01, 8.517, -11.975], [-2.019, 2.857, -11.984], [-4.019, 4.255, -11.979], [-4.008, 9.918, -12.016], [-6.026, 7.103, -10.063], [-2.0, 7.075, -10.005], [2.006, 7.09, -10.007], [0.009, 5.662, -10.013], [-4.022, 5.692, -10.014], [-4.015, 11.349, -10.025], [-6.016, 8.502, -8.032], [-2.005, 8.506, -8.014], [-2.01, 2.84, -8.012], [0.001, 4.251, -8.012], [-4.015, 4.261, -8.018], [-4.009, 9.926, -8.024], [-4.01, 5.671, -6.015], [-2.005, 7.088, -6.015], [0.0, 0.0, -6.015], [-6.015, 7.088, -6.015], [0.0, 5.671, -6.015], [-2.005, 1.418, -6.015], [-2.005, 8.506, -4.01], [-4.01, 4.253, -4.01], [2.005, 2.835, -4.01], [-4.01, 9.924, -4.01], [-2.005, 2.835, -4.01], [0.0, 4.253, -4.01], [-4.01, 5.671, -2.005], [-2.005, 7.088, -2.005], [0.0, 0.0, -2.005], [-6.015, 7.088, -2.005], [0.0, 5.671, -2.005], [-2.005, 1.418, -2.005], [-2.005, 8.506, 0.0], [-4.01, 4.253, 0.0], [2.005, 2.835, 0.0], [-4.01, 9.924, 0.0], [-2.005, 2.835, 0.0], [0.0, 4.253, 0.0], [-4.01, 5.671, 2.005], [-2.005, 7.088, 2.005], [0.0, 0.0, 2.005], [-6.015, 7.088, 2.005], [0.0, 5.671, 2.005], [-2.005, 1.418, 2.005], [-2.005, 8.506, 4.01], [-4.01, 4.253, 4.01], [2.005, 2.835, 4.01], [-4.01, 9.924, 4.01], [-2.005, 2.835, 4.01], [0.0, 4.253, 4.01], [-4.01, 5.671, 6.015], [-2.005, 7.088, 6.015], [0.0, 0.0, 6.015], [-6.015, 7.088, 6.015], [0.0, 5.671, 6.015], [-2.005, 1.418, 6.015], [-4.024, 4.25, 8.005], [-4.016, 9.927, 8.022], [-0.003, 4.255, 8.015], [-2.017, 8.502, 8.014], [-2.012, 2.839, 8.017], [-6.023, 8.502, 8.032], [-4.045, 5.671, 9.998], [-4.02, 11.346, 10.026], [-0.004, 5.678, 10.013], [-2.029, 7.063, 9.997], [2.003, 7.093, 10.019], [-6.034, 7.104, 10.059], [-4.056, 4.215, 11.942], [-4.018, 9.94, 12.027], [-2.05, 8.477, 11.983], [-0.005, 4.276, 12.022], [-2.024, 2.869, 11.999], [-6.013, 8.515, 12.088], [-0.019, 5.804, 13.946], [-2.032, 7.16, 14.069], [-4.112, 5.505, 14.262], [1.913, 7.271, 14.096], [-6.026, 7.319, 14.268], [-4.054, 11.277, 14.371], [-1.84, 9.115, 15.934], [-2.758, 3.398, 15.993], [-5.065, 9.091, 16.107], [0.034, 4.644, 16.364], [-0.197, 7.294, 17.945], [2.475, 5.626, 18.184], [-4.184, 7.394, 18.423], [0.383, 2.305, 18.075], [-2.2, 5.014, 18.514], [-2.429, 10.672, 18.464], [-4.215, 9.429, 20.927], [-1.554, 8.015, 20.453], [0.792, 4.636, 20.515], [-6.722, 7.179, 20.838], [-4.324, 5.165, 20.853], [-2.168, 2.44, 20.181], [0.46, 3.099, 23.304], [-4.776, 7.061, 23.285], [-1.592, 5.502, 22.194], [2.835, 6.089, 22.663], [-2.265, 9.805, 23.383], [0.383, 8.023, 22.893]]}}, {"contact_face": "(112)", "contact_strains_percent": [1.0, -3.5], "area_angstrom2": 45.5, "formula": "As31Ga26In25", "electron_barrier_eV": 0.85, "hole_barrier_eV": 0.37, "interface_energy_J_per_m2": 0.28, "k_mesh": [6, 4, 1], "largest_force_eV_per_angstrom": 0.099, "relaxation_settled": true, "thickest_mixed_layer_angstrom": 2.4, "contact_atoms": 25, "contact_atoms_over_3.6_angstrom_from_the_semiconductors": 13, "structure_from_the_learned_potential": {"lattice_angstrom": [[0.0, 5.671, 0.0], [-8.019, 0.0, 0.0], [-3.882, -1.115, 43.839]], "species": ["In", "In", "In", "In", "In", "As", "As", "In", "Ga", "As", "Ga", "As", "As", "As", "Ga", "Ga", "Ga", "Ga", "As", "As", "Ga", "As", "Ga", "As", "Ga", "As", "Ga", "As", "Ga", "As", "Ga", "As", "Ga", "As", "Ga", "As", "Ga", "As", "Ga", "As", "Ga", "As", "Ga", "As", "Ga", "As", "Ga", "As", "As", "As", "Ga", "Ga", "Ga", "Ga", "As", "As", "As", "As", "Ga", "Ga", "As", "In", "In", "As", "In", "As", "In", "In", "In", "In", "In", "In", "In", "In", "In", "In", "In", "In", "In", "In", "In", "In"], "cartesian_positions_angstrom": [[-5.147, 0.853, -17.41], [-7.886, 4.499, -16.954], [-2.408, 2.666, -16.754], [-5.107, 3.677, -15.906], [-7.998, 5.678, -14.313], [-2.011, 1.632, -14.254], [-6.022, 1.759, -14.182], [-4.051, 5.703, -14.118], [-1.993, 2.844, -12.086], [-8.009, 4.27, -12.054], [-6.021, 2.845, -11.996], [-4.005, 4.228, -11.95], [-1.996, 1.424, -10.06], [-6.017, 1.398, -10.023], [-0.008, 5.666, -10.034], [-3.995, 5.677, -9.991], [-1.999, 2.83, -8.034], [-6.017, 2.832, -8.026], [-8.02, 4.253, -8.025], [-4.006, 4.246, -8.004], [-4.01, 0.0, -6.015], [-6.015, 1.418, -6.015], [0.0, 0.0, -6.015], [-2.005, 1.418, -6.015], [-2.005, 2.835, -4.01], [-4.01, 4.253, -4.01], [-6.015, 2.835, -4.01], [0.0, 4.253, -4.01], [0.0, 0.0, -2.005], [-2.005, 1.418, -2.005], [-4.01, 0.0, -2.005], [-6.015, 1.418, -2.005], [-6.015, 2.835, 0.0], [0.0, 4.253, 0.0], [-2.005, 2.835, 0.0], [-4.01, 4.253, 0.0], [-4.01, 0.0, 2.005], [-6.015, 1.418, 2.005], [0.0, 0.0, 2.005], [-2.005, 1.418, 2.005], [-2.005, 2.835, 4.01], [-4.01, 4.253, 4.01], [-6.015, 2.835, 4.01], [0.0, 4.253, 4.01], [0.0, 0.0, 6.015], [-2.005, 1.418, 6.015], [-4.01, 0.0, 6.015], [-6.015, 1.418, 6.015], [-4.011, 4.253, 8.019], [-8.017, 4.252, 8.018], [-2.006, 2.837, 8.019], [-6.012, 2.832, 8.034], [-8.013, 5.682, 10.013], [-4.02, 5.665, 10.027], [-2.01, 1.405, 10.01], [-6.011, 1.42, 10.056], [-8.011, 4.263, 11.998], [-4.002, 4.238, 12.018], [-1.979, 2.846, 11.983], [-6.023, 2.849, 12.07], [-2.011, 1.644, 14.091], [-4.104, 5.745, 14.173], [-0.054, 5.608, 14.275], [-6.121, 1.695, 14.264], [-1.548, 3.493, 15.906], [-3.894, 4.569, 16.562], [-5.555, 2.408, 16.857], [-7.151, 5.012, 17.184], [-3.341, 0.87, 18.392], [-0.424, 2.133, 18.236], [-0.796, 5.109, 19.795], [-5.953, 1.584, 20.072], [-3.551, 3.697, 20.055], [-6.236, 4.45, 21.541], [-3.55, 0.741, 22.119], [-0.885, 2.343, 21.4], [-3.797, 3.575, 23.501], [-0.847, 5.194, 23.148], [-6.407, 1.577, 23.456], [-1.222, 2.454, 24.782], [-6.397, 4.286, 25.279], [-3.869, 0.565, 25.431]]}, "structure_relaxed_in_r2scan": {"lattice_angstrom": [[0.0, 5.671, 0.0], [-8.019, 0.0, 0.0], [-3.798, -1.172, 43.846]], "species": ["In", "In", "In", "In", "In", "As", "As", "In", "Ga", "As", "Ga", "As", "As", "As", "Ga", "Ga", "Ga", "Ga", "As", "As", "Ga", "As", "Ga", "As", "Ga", "As", "Ga", "As", "Ga", "As", "Ga", "As", "Ga", "As", "Ga", "As", "Ga", "As", "Ga", "As", "Ga", "As", "Ga", "As", "Ga", "As", "Ga", "As", "As", "As", "Ga", "Ga", "Ga", "Ga", "As", "As", "As", "As", "Ga", "Ga", "As", "In", "In", "As", "In", "As", "In", "In", "In", "In", "In", "In", "In", "In", "In", "In", "In", "In", "In", "In", "In", "In"], "cartesian_positions_angstrom": [[-5.201, 0.926, -17.458], [-7.853, 4.544, -16.991], [-2.312, 2.874, -16.608], [-5.087, 3.664, -15.899], [-7.977, 5.656, -14.302], [-2.012, 1.586, -14.233], [-6.014, 1.742, -14.197], [-4.066, 5.669, -14.114], [-1.997, 2.818, -12.079], [-8.015, 4.245, -12.046], [-6.019, 2.828, -12.001], [-4.006, 4.21, -11.934], [-1.997, 1.417, -10.046], [-6.023, 1.388, -10.022], [-0.013, 5.658, -10.035], [-3.997, 5.674, -9.988], [-2.001, 2.831, -8.029], [-6.019, 2.83, -8.026], [-8.022, 4.249, -8.023], [-4.008, 4.243, -8.003], [-4.01, 0.0, -6.015], [-6.015, 1.418, -6.015], [0.0, 0.0, -6.015], [-2.005, 1.418, -6.015], [-2.005, 2.835, -4.01], [-4.01, 4.253, -4.01], [-6.015, 2.835, -4.01], [0.0, 4.253, -4.01], [0.0, 0.0, -2.005], [-2.005, 1.418, -2.005], [-4.01, 0.0, -2.005], [-6.015, 1.418, -2.005], [-6.015, 2.835, 0.0], [0.0, 4.253, 0.0], [-2.005, 2.835, 0.0], [-4.01, 4.253, 0.0], [-4.01, 0.0, 2.005], [-6.015, 1.418, 2.005], [0.0, 0.0, 2.005], [-2.005, 1.418, 2.005], [-2.005, 2.835, 4.01], [-4.01, 4.253, 4.01], [-6.015, 2.835, 4.01], [0.0, 4.253, 4.01], [0.0, 0.0, 6.015], [-2.005, 1.418, 6.015], [-4.01, 0.0, 6.015], [-6.015, 1.418, 6.015], [-4.012, 4.251, 8.022], [-8.017, 4.248, 8.016], [-2.007, 2.834, 8.018], [-6.011, 2.831, 8.031], [-8.014, 5.678, 10.014], [-4.018, 5.657, 10.036], [-2.011, 1.398, 10.009], [-6.011, 1.411, 10.046], [-8.009, 4.248, 11.994], [-4.005, 4.224, 12.035], [-1.978, 2.837, 11.984], [-6.025, 2.83, 12.059], [-1.996, 1.616, 14.08], [-4.098, 5.744, 14.192], [-0.053, 5.552, 14.302], [-6.139, 1.669, 14.25], [-1.548, 3.472, 15.902], [-3.882, 4.525, 16.575], [-5.551, 2.373, 16.839], [-7.031, 5.034, 17.204], [-3.23, 0.965, 18.192], [-0.425, 2.252, 18.272], [-0.862, 5.192, 19.813], [-5.924, 1.511, 20.086], [-3.582, 3.729, 20.018], [-6.322, 4.405, 21.517], [-3.56, 0.787, 22.132], [-0.88, 2.395, 21.438], [-3.866, 3.582, 23.541], [-0.902, 5.249, 23.089], [-6.419, 1.586, 23.549], [-1.257, 2.47, 24.716], [-6.47, 4.342, 25.2], [-3.845, 0.536, 25.41]]}}], "notes_on_the_results": {"notes": ["in cells 1, 2, 3 and 4 the two interfaces together are rich in the semiconductor's anions, as the search could choose among a face's endings and add atoms; a real contact with fewer to draw on could have another barrier", "in 2 of its 4 cells the two crystals have mixed, so the interface isn't abrupt: the barrier there is that of the mixed layer found, and not of the contact's own crystal and face, and the interface energy includes the heat of that reaction, as far as this thin cell and short search let it go", "the search could add or remove atoms at the chemical potentials given, as if from a reservoir, and the interface energy includes what that gained; had the two crystals been their only source, with pure elements left over, the same cells would give 0.56 J/m², or less if those elements reacted in turn", "in cell 3 the thin contact has sheared, changed its structure or lost its order, as most atoms in its middle have left its crystal's sites, and the interface energy includes what that gained", "the learned potential has this contact's own cell up to 4% from r²SCAN's, so its choice of cells, and the strain energy that the interface energy rests on, are less sure", "the calculated gap is 0.2 to 0.4 eV narrower than the measured one"]}, "run_times": ["structure search with the learned potential PET-MAD, 8 runs (77 to 160 atoms): 263 to 704 s each on 16 vCPUs (AMD EPYC, Intel Xeon).", "r²SCAN relaxation in our DFT code, 4 runs (77 to 123 atoms): 54 to 314 s each on 16 vCPUs (AMD EPYC, Intel Xeon).", "r²SCAN single point in our DFT code (77 atoms): 186 s on 16 vCPUs (AMD EPYC).", "r²SCAN single point in our DFT code, 2 runs (82 to 122 atoms): 113 to 240 s each on 16 vCPUs (AMD EPYC).", "r²SCAN single point in our DFT code (123 atoms): 99 s on 60 vCPUs (AMD EPYC)."]}